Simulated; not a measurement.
{"fragment": "Ir(MeCp)(cod)", "formula": "IrC14H19", "covered_by": "NH*, 14 in the cell, or 7.7 a nm²", "abbreviations": {"MeCp": "methylcyclopentadienyl, C6H7", "cod": "1,5-cyclooctadiene, C8H12"}, "face": "Ir(211)", "about": "Part of a network of reactions for the thermal atomic layer deposition of Ir on itself. The slab was cut from the crystal at rev-vdW-DF2's lattice (a = 3.859 Å), and is 8.5 Å thick, with its lowest 50% of atoms held. It has (111) terraces three atoms wide, between (100) steps. In rev-vdW-DF2's tests of this slab with Cl, CO and an adatom, a finer k-mesh than the energies' moved an energy of adsorption by up to 0.008 eV (0.4%), a wider cell (where the site was the same) by 0.009 eV (0.5%), and more held layers by 0.02 eV (1.2%), where the percentages are of those energies' mean size.", "method": "Plane-wave PAW DFT in our DFT code. rev-vdW-DF2 made the structures and vibrations, from starts that learned potentials proposed, and r²SCAN+rVV10, optB88-vdW and RPBE are single points on those structures. optB88-vdW is close kin to rev-vdW-DF2, so their agreement shows little. RPBE has no dispersion, so it binds large fragments too weakly, to the slab and to each other. A star marks what is adsorbed. Energies are electronic, with no zero-point energy unless they say so. PET-MAD ran with D3 dispersion. The slab is Ir120, with its lowest 60 atoms held, in a cell of 1.82 nm² by 30 Å, with a dipole correction. Its k-mesh is 2×2 shifted for structures and 2×2 shifted for energies, which are extrapolated from a Gaussian smearing of 0.2 eV. Each energy had a search for lower electronic states. rev-vdW-DF2's also tested for a magnet, and the other methods have spin only where it found one. In a bond or a structure the slab's atoms are marked (s) and the layer's (l), and z is from the slab's highest atom under the layer alone. Atoms count as bonded within 1.22 times the sum of their covalent radii plus 0.1 Å, and hollows of different stacking aren't told apart. Wavenumbers are with the slab held still, so by the reduced mass the stretch of a bond to one of its atoms is too low, by up to about half where that atom is much the lighter. The layer is held still too, so the stretch of a heavy atom's bond to one of its light atoms can be several times too low. The layer's copies are spectators, and whatever the equation names is added to them. Every structure has that same count, which stay whole on the slab but are arranged anew, and its energy is taken against the layer alone, as its own search arranged it, which needn't be the lowest way. What is added can squeeze the spectators into the rest of a small cell, which can cost more than on a wide face at this coverage. Only a metal atom that is added, bare or in a complex, may bond to spectators, and not if one of its ligands is their like. Any other bond to one counts as another species, and so as another step. Whether such a layer would form, or last at a process's temperature, isn't tested here.", "the_layer_alone_in_rev-vdW-DF2": {"copies_by_their_bonds": {"N to 2 Ir": 7, "N to 3 Ir": 7}}, "known_errors": ["Against 9 binding energies of H, O and small molecules on Ru, Rh and Ir, derived from measurements, the mean absolute error was 0.33 eV (29% of the mean size) in rev-vdW-DF2, 0.49 (43%) in r²SCAN+rVV10, 0.33 (29%) in optB88-vdW and 0.29 (25%) in RPBE. In rev-vdW-DF2, all of them were too strong. RPBE's error is mostly that of NH₃ and two alkanes, which it binds too weakly or not at all. In rev-vdW-DF2, 7 differences between them of over 0.2 eV (0.61 on average) were 25% off, and 100% had the right sign. So rev-vdW-DF2 missed our pass mark (0.2 eV and 25%, with differences under 50% off and 85% right in sign). Trends between faces are barely tested. No measured case had a halogen, a precursor or a large ligand, or was on Mo or a compound.", "In all 26 whole reactions that were checked against tabulated enthalpies (of metal halides, carbonyls and RuO₄), all four methods put the way from the gaseous precursor to the film too far uphill, by a mean 1.6 to 1.9 eV a molecule (47% to 57% of the mean size). Their spread doesn't show this error, and how it's shared among the steps is unknown.", "That check is of clean faces. Among spectators only two values were checked, water's binding among O on Ru and CO's barrier to burning among O on Rh (with 0.44 of a layer, against the measured 0.5), and the mean absolute error was 0.18 eV (20% of the mean size) in rev-vdW-DF2, 0.33 (37%) in r²SCAN+rVV10, 0.18 (21%) in optB88-vdW and 0.27 (30%) in RPBE. These are too few for a pass.", "A lower arrangement may exist. A fragment that is no step's reactant has seldom had such a start.", "Of 161 random states and tops on covered faces, a search twice as long from another seed found one lower by over 0.1 eV for 29 (18%), by 1.12 eV at most, and only a higher one for 25. It found one for 1 of the 2 that had none.", "In 14 random cases with no spin in the narrower cells, VASP's r²SCAN+rVV10 gave the saddles' heights over their two ends within 0.008 eV of this program's on average (1.0% of their mean size), and 0.04 eV at worst."], "search": "The learned potential PET-MAD relaxed 56 starts, and then 120 changes to the lowest. The starts brought the free molecule down onto the layer or into a hole in it, or took its poses from the clean face, so a lower form may lie behind a barrier. Some were set aside, as two spectators came within bonding distance (1 start). Another learned potential relaxed the lowest again. DFT relaxed 4 of the proposed structures.", "reaction": "Ir(MeCp)(cod)(g) → Ir(MeCp)(cod)*", "its_energy_eV": {"covered": {"rev-vdW-DF2": -1.01, "r²SCAN+rVV10": -1.27, "optB88-vdW": -1.26, "RPBE": 0.48, "range": "1.75 eV, 174% of their mean size (0.26 eV without RPBE)", "signs": "differ, but only by RPBE's"}, "clean": {"rev-vdW-DF2": -4.37, "r²SCAN+rVV10": -5.07, "optB88-vdW": -4.25, "RPBE": -1.13}}, "rise_from_the_clean_face_eV": {"rev-vdW-DF2": 3.36, "r²SCAN+rVV10": 3.8, "optB88-vdW": 2.99, "RPBE": 1.61, "range": "2.19 eV, 74% of their mean size (0.81 eV without RPBE)", "signs": "agree"}, "in_rev-vdW-DF2": {"bonded": "it lies clear of the slab", "bonded_on_the_clean_face": "Ir to 4 Ir; C to 1 Ir (×6)", "bonds_to_the_slab_Å": "none, and the nearest contact is 2.83 Å", "own_bonds_Å": {"Ir1–C6": 2.31, "C2–C6": 1.5, "Ir1–C7": 2.28, "C6–C7": 1.42, "Ir1–C9": 2.21, "C7–C9": 1.45, "Ir1–C11": 2.26, "C9–C11": 1.44, "Ir1–C13": 2.25, "C6–C13": 1.44, "C11–C13": 1.43, "Ir1–C15": 2.11, "Ir1–C17": 2.12, "C15–C17": 1.44, "C17–C19": 1.53, "C19–C22": 1.54, "Ir1–C25": 2.13, "C22–C25": 1.52, "Ir1–C27": 2.12, "C25–C27": 1.44, "C27–C29": 1.53, "C15–C32": 1.52, "C29–C32": 1.54}, "bader_charge_e": -0.03, "bader_charges_e": {"Ir1": 0.53, "C2": 0.05, "C6": -0.07, "C7": -0.1, "C9": -0.12, "C11": -0.1, "C13": -0.13, "C15": -0.09, "C17": -0.09, "C19": 0.05, "C22": 0.04, "C25": -0.1, "C27": -0.1, "C29": 0.05, "C32": 0.06}, "work_function_eV": {"the_layer_alone": 3.64, "with_it": 3.7}, "wavenumbers_cm-1": "19 32 37 43 47 57 65 94 120 150 173 183 187 247 275 299 311 328 340 360 397 418 490 505 529 576 585 609 617 683 694 774 795 800 805 815 819 830 855 866 883 889 900 916 959 961 966 991 993 1000 1004 1015 1026 1034 1057 1075 1140 1151 1160 1184 1213 1214 1214 1223 1270 1280 1305 1306 1332 1334 1338 1340 1362 1366 1389 1405 1425 1431 1432 1437 1442 1461 1470 2868 2882 2916 2923 2938 2943 2948 2962 2968 2979 2983 2985 2995 3007 3018 3082 3117 3131 3136", "to_the_nearest_spectators_Å": ["H20–H(l) 2.17", "H18–H(l) 2.26", "H26–N(l) 2.56"], "structure_Å": "Ir1 0.00 0.00 4.04; C2 2.51 2.12 4.96; H3 2.46 1.86 6.03; H4 2.87 3.16 4.89; H5 3.26 1.48 4.48; C6 1.17 1.97 4.31; C7 -0.10 2.10 4.91; H8 -0.29 2.30 5.97; C9 -1.11 1.91 3.90; H10 -2.19 1.99 4.05; C11 -0.45 1.71 2.64; H12 -0.93 1.62 1.66; C13 0.96 1.69 2.91; H14 1.74 1.54 2.17; C15 -1.09 -1.06 5.50; H16 -1.77 -0.40 6.05; C17 -1.51 -1.47 4.19; H18 -2.48 -1.08 3.86; C19 -1.17 -2.84 3.60; H20 -1.99 -3.15 2.94; H21 -1.12 -3.59 4.41; C22 0.14 -2.81 2.79; H23 -0.10 -2.71 1.72; H24 0.69 -3.78 2.88; C25 1.04 -1.66 3.21; H26 1.75 -1.36 2.43; C27 1.45 -1.46 4.57; H28 2.43 -0.98 4.72; C29 1.04 -2.42 5.69; H30 0.87 -3.42 5.27; H31 1.86 -2.53 6.41; C32 -0.22 -1.91 6.41; H33 -0.80 -2.75 6.85; H34 0.08 -1.28 7.26; H(l) -1.97 -5.21 2.26; H(l) -3.57 0.04 2.22; N(l) 4.00 -1.08 1.24"}, "notes": ["Ir(MeCp)(cod)* is bound differently on the clean face (Ir to 4 Ir; C to 1 Ir (×6)), so the two faces' values are of unlike states."], "notes_on_the_results": {"doubts": ["Ir(MeCp)(cod)* on the clean face has a ring that lies on the slab, and holds its Ir by only one carbon, so it's well on the way to splitting."]}, "run_times": ["a search for a fragment's layers with the learned potential PET-MAD (200 atoms): 4,865 s on 16 vCPUs (AMD EPYC).", "anneals by molecular dynamics, and relaxations with a learned potential, and not DFT (148 atoms): 34 s on one shared H100.", "relaxations with a learned potential, and not DFT, 2 runs (148 to 182 atoms): 1 to 3 s each on one shared H100.", "rev-vdW-DF2 relaxation of a slab in our DFT code, 8 runs (148 to 182 atoms): 391 to 2,416 s each on 16 vCPUs (AMD EPYC, Intel Xeon).", "rev-vdW-DF2 single point on a slab in our DFT code, with a search for lower electronic states, 6 runs (148 to 182 atoms): 142 to 1,760 s each on 16 vCPUs (AMD EPYC, Intel Xeon).", "a search for a fragment's poses with the learned potential PET-MAD (154 atoms): 2,899 s on 16 vCPUs (Intel Xeon).", "a search for a fragment's poses among spectators with the learned potential PET-MAD (182 atoms): 4,275 s on 16 vCPUs (Intel Xeon).", "r²SCAN+rVV10 single point on a slab in our DFT code, with a search for lower electronic states, 4 runs (148 to 182 atoms): 290 to 1,232 s each on 16 vCPUs (AMD EPYC, Intel Xeon).", "optB88-vdW single point on a slab in our DFT code, with a search for lower electronic states, 4 runs (148 to 182 atoms): 103 to 159 s each on 16 vCPUs (AMD EPYC, Intel Xeon).", "RPBE single point on a slab in our DFT code, with a search for lower electronic states, 4 runs (148 to 182 atoms): 74 to 152 s each on 16 vCPUs (AMD EPYC, Intel Xeon).", "a run of our DFT code that needed more memory (182 atoms): 972 s on 16 vCPUs (AMD EPYC).", "rev-vdW-DF2 single point on a slab in our DFT code, with a search for lower electronic states (182 atoms): 503 s on 32 vCPUs (AMD EPYC).", "rev-vdW-DF2 force constants of an adsorbate by finite differences in our DFT code, 6 runs (182 atoms): 2,406 to 4,551 s each on 16 vCPUs (AMD EPYC, Intel Xeon).", "rev-vdW-DF2 relaxation with a molecule's height held in our DFT code, with the learned potential PET-MAD choosing the steps, 2 runs (182 atoms): 1,274 to 2,831 s each on 16 vCPUs (AMD EPYC, Intel Xeon)."]}